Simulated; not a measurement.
{"formula": "C5H6LiN3O3", "space_group": "P2_1/c", "property": "relaxed structure and formation energy", "method": {"name": "r²SCAN+rVV10", "program": "dft", "known_error": "On molecular and organic crystals with hydrogen in our tests, none with a Hubbard U, it put 14 formation energies 0.1 eV per atom below their measured enthalpies, and made volumes 5% too small, on average. Its competing phases and elements may have used any of our builds. Put on one zero, their energies agreed within 0.13 meV per atom in nine of ten, but about one magnetic run in fifty ended in another state."}, "notes": ["The hull is built from a list of measured and predicted phases of these elements, in the same method. Most of those were relaxed by a learned potential and then loosely by DFT, which in a few left the potential's cell as it was.", "The formation energy leaves out zero-point energy, which matters with so much hydrogen, and in our tests those of compounds rich in N–H bonds lay 0.06 to 0.19 eV per atom below their measured enthalpies.", "An organic compound can lie far above the hull and still keep, since its bonds change only over high barriers.", "The groups are judged by their atoms' distances, and leave out bonds to metals.", "A label such as C1 counts that element's sites, in the structure's order.", "The formation energy is relative to bcc Li, graphite, O₂ molecules, N₂ molecules and H₂ molecules.", "Our list of phases has no other structure of this formula, so none was compared.", "The gap in r²SCAN+rVV10 is typically 20 to 30% too narrow, by our tests."], "structure": {"cell": {"a": 14.225, "b": 3.459, "c": 13.005, "beta": 106.45}, "sites": [["Li", "4e", 0.0669, 0.105, 0.4407], ["C", "4e", 0.1624, 0.6446, 0.1479], ["C", "4e", 0.2465, 0.5359, 0.1052], ["C", "4e", 0.2907, 0.2113, 0.4618], ["C", "4e", 0.3475, 0.5777, 0.1635], ["C", "4e", 0.3886, 0.1737, 0.5189], ["O", "4e", 0.0604, 0.5936, 0.3522], ["O", "4e", 0.078, 0.5733, 0.088], ["O", "4e", 0.1805, 0.7022, 0.7397], ["N", "4e", 0.2211, 0.1068, 0.5065], ["N", "4e", 0.376, 0.7194, 0.2635], ["N", "4e", 0.4176, 0.033, 0.618], ["H", "4e", -0.0077, 0.6268, 0.3123], ["H", "4e", 0.1014, 0.6681, 0.3046], ["H", "4e", 0.2676, 0.1725, 0.8812], ["H", "4e", 0.3218, 0.6691, 0.791], ["H", "4e", 0.4455, 0.2605, 0.4827], ["H", "4e", 0.4472, 0.8021, 0.2964]], "relaxed_in": "r²SCAN+rVV10", "before_relaxation": {"source": "a measured one from the Crystallography Open Database", "space_group": "P2_1/c", "cell": {"a": 14.279, "b": 3.6, "c": 13.3, "beta": 106.43}, "sites": [["Li", "4e", 0.0667, 0.1091, 0.4409], ["C", "4e", 0.1611, 0.6343, 0.1457], ["C", "4e", 0.2456, 0.5289, 0.1034], ["C", "4e", 0.2904, 0.207, 0.4635], ["C", "4e", 0.3458, 0.5693, 0.1606], ["C", "4e", 0.3873, 0.172, 0.5192], ["O", "4e", 0.0594, 0.5866, 0.353], ["O", "4e", 0.0777, 0.5725, 0.0858], ["O", "4e", 0.1791, 0.7294, 0.7356], ["N", "4e", 0.2202, 0.1065, 0.5066], ["N", "4e", 0.374, 0.7069, 0.2585], ["N", "4e", 0.416, 0.0364, 0.6166], ["H", "4e", 0.0014, 0.617, 0.3175], ["H", "4e", 0.0953, 0.646, 0.3118], ["H", "4e", 0.2738, 0.199, 0.8956], ["H", "4e", 0.331, 0.7235, 0.7885], ["H", "4e", 0.4347, 0.2459, 0.4877], ["H", "4e", 0.4351, 0.7255, 0.291]]}}, "values": {"formation_energy_eV_per_atom": -0.584, "energy_above_hull_meV_per_atom": 141, "cohesive_energy_eV_per_atom": 4.87, "band_gap_eV": 2.78, "gap_is_direct": false, "least_direct_gap_eV": 2.91, "density_g_per_cm3": 1.76, "volume_Å3_per_atom": 8.52, "magnetic_order": "none", "covalent_groups_of_non_metals_per_formula_unit": {"C5H4N3O2": 1, "H2O": 1}, "dimensions_of_bonding": 1, "is_polar": false, "nearest_neighbours_Å": {"O–H": 0.97, "N–H": 1.01, "C–H": 1.08, "C–O": 1.26, "C–N": 1.33, "Li–O": 1.98}, "neighbours": {"Li": "4 O at 1.98 to 2.10 Å and 1 N at 2.12 Å", "C1": "2 O at 1.26 Å (125° apart) and 1 C at 1.50 Å", "C2": "1 N at 1.33 Å and 2 C at 1.43 and 1.50 Å", "C3 and C5": "1 H at 1.08 to 1.09 Å, 1 N at 1.33 Å and 1 C at 1.39 Å (N–C–C 120 to 123°)", "C4": "2 N at 1.34 and 1.35 Å and 1 C at 1.43 Å", "O1": "2 H at 0.97 and 1.00 Å (108° apart) and 2 Li at 2.03 and 2.10 Å (Li–O–Li 114°)", "O2": "1 C at 1.26 Å and 2 Li at 1.98 and 1.99 Å", "O3": "1 C at 1.26 Å", "N1": "2 C at 1.33 Å (119° apart) and 1 Li at 2.12 Å", "N2": "2 H at 1.01 and 1.02 Å (121° apart) and 1 C at 1.34 Å", "N3": "2 C at 1.33 and 1.35 Å (118° apart)", "H1": "1 O at 0.97 Å, facing 1 O at 2.61 Å (O–H···O 122°)", "H2": "1 O at 1.00 Å, facing 1 O at 1.65 Å (O–H···O 173°)", "H3 and H5": "1 C at 1.08 to 1.09 Å", "H4": "1 N at 1.01 Å, facing 1 O at 1.93 Å (N–H···O 133°)", "H6": "1 N at 1.02 Å, facing 1 N at 2.01 Å (N–H···N 171°)"}, "shortest_distances_of_other_pairs_Å": {"Li–Li": 2.86}, "lowest_mixture_of_other_formulas": [{"formula": "NH4CH2O2N", "space_group": "Ibam", "share_of_atoms": 0.458, "formation_energy_eV_per_atom": -0.731, "structure_is_from": "the Materials Project"}, {"formula": "C3H6N6", "space_group": "P2_1/c", "share_of_atoms": 0.208, "formation_energy_eV_per_atom": -0.23}, {"formula": "Li2CO3", "space_group": "C2/c", "share_of_atoms": 0.167, "formation_energy_eV_per_atom": -2.05, "structure_is_from": "the Materials Project"}, {"formula": "C", "share_of_atoms": 0.167}], "energy_above_that_mixture_meV_per_atom": 141}, "measured": ["Measured at an unlisted temperature: a = 14.279 Å, b = 3.600 Å, c = 13.300 Å and β = 106.43° (Starosta and Leciejewicz, Acta Crystallographica E, 2010; COD 2226515). The relaxed volume is 6.4% smaller. In the measured cell, the relaxed fractional coordinates put every atom but H within 0.12 Å of its measured place, and every H within 0.33 Å. A measured place of H is often rough, above all where it was found with X-rays, which hardly see H and put it too near the atom that it is bonded to."], "notes_on_the_results": {"notes": ["DFT reaches this structure both by itself and after a learned potential has taken the relaxation's first steps. No distortion of lower symmetry was looked for, except any that an order of spins or orbitals brings, so the crystal may be unstable against one.", "Its volume ends 6% smaller than in the measured structure from which it began. The calculation leaves out thermal and zero-point expansion.", "Through its 4 O and 1 N, Li shares an edge with 1 Li, and corners with 2 Li (Li–O–Li 114°). That count leaves out C.", "The strongest bonds, judged by their lengths, form chains, and the shortest contact between those is O–H at 1.65 Å. Between atoms other than H it is O–O at 2.64 Å.", "No moments survive from a start with parallel spins.", "The band gap is indirect, from a point near k = (0.33, 0.19, 0) to the zone-boundary point k = (0, 0.5, 0). The least direct gap lies at the zone-boundary point k = (0, 0.5, 0). Here k is in the reciprocal axes of the conventional cell."]}, "run_times": {"relaxation_and_ground_state": ["The learned potential PET-MAD, first guess at the structure, which DFT may not use (72 atoms): 24 s on 4 vCPUs (Intel Xeon).", "r²SCAN+rVV10 single point, 2 runs (72 atoms, 21 k-points, spin-polarised): 12 to 15 s each on 16 vCPUs (AMD EPYC).", "r²SCAN+rVV10 relaxation, 4 runs (72 atoms): from 10 s (12 k-points, 6 steps) to 31 s (21 k-points, 13 steps) on 16 vCPUs (AMD EPYC), summing to 90 s.", "r²SCAN+rVV10 single point with band energies, 3 runs (72 atoms, 20 k-points): from 11 s (bands at 8 k-points) to 21 s (bands at 39 k-points) on 16 vCPUs (AMD EPYC), summing to 50 s.", "Together these used 46 vCPU-minutes."]}}